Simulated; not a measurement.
{"formula": "KAs4O6I", "space_group": "P6/mmm", "property": "band gap under pressure", "method": {"name": "r²SCAN+rVV10, from cells of slightly less and more volume with the shape and atoms relaxed, at 0 K", "program": "dft", "known_error": "In our tests of r²SCAN on nine mostly stiff crystals without moments, the gap's dE/d ln V was on average 1.0 eV from the measured one and its dE/dP 7 meV per GPa, though a soft crystal's error per GPa can be many times that."}, "notes": ["Its molecules, chains or layers are only weakly bound to one another, so the modulus, and any slope per GPa, is rough.", "The slopes leave out spin–orbit coupling, which can change them.", "The remaining notes are on the crystal's structure and ground state.", "The gap in r²SCAN+rVV10 is typically 20 to 30% too narrow, by our tests."], "caution": "Some of these results are doubtful; see the notes after them.", "values": {"gap_slope_with_pressure_meV_per_GPa": null, "gap_slope_with_log_volume_eV": null, "least_direct_gap_slope_with_log_volume_eV": null, "hydrostatic_bulk_modulus_GPa": 30.2}, "structure": {"cell": {"a": 5.276, "c": 9.009}, "sites": [["K", "1a", 0, 0, 0], ["As", "4h", "1/3", "2/3", 0.2837], ["O", "6i", 0.5, 0, 0.1755], ["I", "1b", 0, 0, 0.5]], "relaxed_in": "r²SCAN+rVV10", "starting_structure": "a measured one from the Crystallography Open Database"}, "ground_state": {"method": "r²SCAN+rVV10", "program": "dft", "energy_above_hull_meV_per_atom": 0, "band_gap_eV": 3.03, "band_gap_with_spin_orbit_eV": 2.97, "magnetic_order": "none"}, "notes_on_the_results": {"notes": ["With 2% less and more volume (steps of 0.02 in ln V), and the shape and atoms relaxed, the pressure changes by +0.65 and −0.56 GPa, which is a bulk modulus of 30.2 GPa. Each 1% of volume changes a by 0.09% and c by 0.82%.", "The r²SCAN+rVV10 gap changes by −61 meV when squeezed and by −30 meV when stretched. Those make no single slope. The squeezed side alone gives a dE/d ln V of 3.04 eV and the stretched side −1.50, and neither counts as a result.", "The least direct gap changes by −77 meV when squeezed and by −24 meV when stretched. Those make no single slope. The squeezed side alone gives a dE/d ln V of 3.87 eV and the stretched side −1.18, and neither counts as a result."]}, "run_times": {"this_property": ["r²SCAN+rVV10 relaxation in a fixed cell, 5 runs (12 atoms, 196 k-points): from 8 s (1 step) to 12 s (3 steps) on 16 vCPUs (AMD EPYC), summing to 51 s.", "r²SCAN+rVV10 single point with band energies, 3 runs (12 atoms, 75 k-points, bands at 22 k-points): 10 s each on 4 vCPUs (AMD EPYC), summing to 30 s.", "Together these used 16 vCPU-minutes."]}}